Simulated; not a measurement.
{"formula": "MgGa2Te3Se", "space_group": "P1", "property": "electronic permittivity and Born charges", "method": {"name": "HSE06 perturbation theory, with the ions held, on the structure from r²SCAN+rVV10", "program": "dft", "known_error": "In our tests of HSE06 on 19 crystals without moments, the electronic permittivity was typically 2% from the measured one, and at worst 35% too low."}, "notes": ["The indices and the reflectance, at normal incidence, hold well below the gap and above the vibrations, and the polarisability is by Clausius and Mossotti's relation. A single permittivity is a mean over directions, and the single index and the reflectance follow from the mean electronic permittivity. The principal indices are listed lowest first, and the birefringence is their spread.", "Tensors have x along a and y in the plane of a and b, and a Born tensor is that of the atom at its site's listed position, with a row for each direction of the field. An element's sites are numbered in the structure's order.", "The structure's stability wasn't tested in HSE06.", "The values leave out spin–orbit coupling.", "The remaining notes are on the crystal's structure and ground state.", "The gap in r²SCAN+rVV10 is typically 20 to 30% too narrow, by our tests.", "With spin–orbit coupling a gap in r²SCAN+rVV10 is usually too narrow, so it needn't be nearer the real one than the gap without."], "values": {"electronic_permittivity": 7.05, "refractive_index": 2.66, "principal_refractive_indices": [2.612, 2.649, 2.705], "birefringence": 0.094, "reflectance_below_the_gap": 0.205, "electronic_polarisability_Å3_per_formula_unit": 33.7, "electronic_permittivity_tensor": [[6.99, 0.06, -0.07], [0.06, 6.89, 0.12], [-0.07, 0.12, 7.27]], "born_charges_e": [{"site": "Mg", "mean": 2.06, "tensor": [[2.12, -0.38, -0.02], [0.37, 2.24, 0.02], [-0.04, -0.06, 1.83]]}, {"site": "Ga1", "mean": 2.58, "tensor": [[2.5, 0.58, -0.04], [-0.64, 2.44, 0.02], [0.1, 0.03, 2.81]]}, {"site": "Ga2", "mean": 2.56, "tensor": [[2.46, -0.44, 0], [0.46, 2.5, -0.04], [0.03, 0.05, 2.72]]}, {"site": "Te1", "mean": -1.7, "tensor": [[-1.88, -0.26, -0.29], [-0.34, -1.48, 0.28], [-0.42, 0.39, -1.73]]}, {"site": "Te2", "mean": -1.65, "tensor": [[-1.44, 0.36, -0.58], [0.23, -1.87, -0.42], [-0.5, -0.38, -1.64]]}, {"site": "Te3", "mean": -1.7, "tensor": [[-1.48, 0.4, 0.34], [0.27, -1.89, 0.47], [0.23, 0.32, -1.74]]}, {"site": "Se", "mean": -2.16, "tensor": [[-2.28, -0.25, 0.6], [-0.35, -1.95, -0.32], [0.6, -0.34, -2.25]]}]}, "structure": {"cell": {"a": 6.035, "b": 6.106, "c": 7.112, "alpha": 115.06, "beta": 113.86, "gamma": 91.01}, "sites": [["Mg", "1a", 0, 0, 0], ["Ga", "1a", 0.5273, 0.5286, 0.0087], ["Ga", "1a", 0.7612, 0.2862, 0.5197], ["Te", "1a", 0.1496, 0.1425, 0.7354], ["Te", "1a", 0.4024, 0.8855, 0.2875], ["Te", "1a", 0.9106, 0.4336, 0.2848], ["Se", "1a", 0.621, 0.6266, 0.7463]], "relaxed_in": "r²SCAN+rVV10", "starting_structure": "a calculated one from the Open Quantum Materials Database"}, "ground_state": {"method": "r²SCAN+rVV10", "program": "dft", "energy_above_hull_meV_per_atom": 43, "magnetic_order": "none"}, "run_times": {"this_property": ["HSE06 single point (7 atoms, 3×3×3 k-mesh): 33 s on 16 vCPUs (Intel Xeon).", "HSE06 DFPT permittivity and Born charges with their ground state (7 atoms, 3×3×3 k-mesh, further k-points of its own for the field's response): 8.4 min on 16 vCPUs (AMD EPYC).", "Together these used 2.4 vCPU-hours."]}}